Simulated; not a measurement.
{"formula": "BaYSe2", "space_group": "R3m", "property": "relaxed structure and formation energy", "method": {"name": "r²SCAN+rVV10", "program": "dft"}, "notes": ["A learned potential took the relaxation's first steps, and DFT finished it. No distortion of lower symmetry was looked for, except any that an order of spins or orbitals brings, so the crystal may be unstable against one.", "The hull is built from a list of measured and predicted phases of these elements, in the same method. Most of those were relaxed by a learned potential and then loosely by DFT, which in a few left the potential's cell as it was.", "In our tests the cohesive energies of 22 transition metals missed by 0.4 eV per atom on average, and a compound carries its elements' errors in proportion.", "The states at the Fermi level are averaged over about 0.1 eV.", "A label such as Se1 counts that element's sites, in the structure's order.", "The formation energy is relative to bcc Ba, hcp Y (ferromagnetic in r²SCAN+rVV10, unlike the real metal; the moments lower that metal by about 40 meV per Y atom) and trigonal Se."], "caution": "Some of these results are doubtful; see the notes after them.", "values": {"formation_energy_eV_per_atom": -2.145, "energy_above_hull_meV_per_atom": 74, "cohesive_energy_eV_per_atom": 5.14, "band_gap_eV": 0.0, "states_at_fermi_level_per_eV_per_atom": 0.6, "unenhanced_sommerfeld_coefficient_mJ_per_K2_per_mol_of_atoms": 1.41, "density_g_per_cm3": 5.53, "volume_Å3_per_atom": 28.84, "magnetic_order": "none", "dimensions_of_bonding": 3, "is_polar": true, "nearest_neighbours_Å": {"Y–Se": 2.88, "Ba–Se": 3.21}, "neighbours": {"Ba": "6 Se (3 at 3.21 and 3 at 3.33 Å) [BaSe₆ trigonal prism]", "Y": "6 Se (3 at 2.88 and 3 at 2.93 Å) [YSe₆ octahedron]", "Se1": "3 Y at 2.88 Å and 3 Ba at 3.21 Å", "Se2": "3 Y at 2.93 Å and 3 Ba at 3.33 Å"}, "shortest_distances_of_other_pairs_Å": {"Ba–Y": 3.96}, "lowest_mixture_of_other_formulas": [{"formula": "BaSe", "space_group": "Fm-3m", "share_of_atoms": 0.5, "formation_energy_eV_per_atom": -2.395, "structure_is_from": "the Materials Project"}, {"formula": "YSe", "space_group": "Fm-3m", "share_of_atoms": 0.5, "formation_energy_eV_per_atom": -2.041, "structure_is_from": "the Materials Project"}], "energy_above_that_mixture_meV_per_atom": 74}, "structure": {"cell": {"a": 4.171, "c": 22.969}, "sites": [["Ba", "3a", 0, 0, 0], ["Y", "3a", 0, 0, 0.1726], ["Se", "3a", 0, 0, 0.5744], ["Se", "3a", 0, 0, 0.7665]], "relaxed_in": "r²SCAN+rVV10", "before_relaxation": {"source": "a calculated one from the Alexandria database", "space_group": "R3m", "cell": {"a": 4.22, "c": 23.103}, "sites": [["Ba", "3a", 0, 0, 0], ["Y", "3a", 0, 0, 0.1729], ["Se", "3a", 0, 0, 0.5742], ["Se", "3a", 0, 0, 0.767]]}}, "notes_on_the_results": {"notes": ["Through its 6 Se, Ba shares a face with 1 Y, edges with 6 Ba and 3 Y, and corners with 9 Y. Through its 6 Se, Y shares a face with 1 Ba, edges with 3 Ba and 6 Y, and corners with 9 Ba.", "Another structure of this formula, one from Alexandria in space group R-3m, lies 67 meV per atom below the crystal. That structure has a formation energy of −2.212 eV per atom and 28.8 Å³ per atom, and is listed with 4 atoms in its primitive cell. On its own mesh of k-points, that structure's gap is zero in r²SCAN+rVV10.", "No lower state came from starting with parallel or opposed spins."], "on_the_method": {"known_error": "On compounds with a large volume per atom in our tests, it missed measured formation enthalpies by 0.06 eV per atom and volumes by 1.7% on average. Its competing phases and elements may have used any of our builds. Put on one zero, their energies agreed within 0.13 meV per atom in nine of ten, but about one magnetic run in fifty ended in another state."}}, "run_times": {"relaxation_and_ground_state": ["The learned potential PET-MAD, first guess at the structure, which DFT may not use (4 atoms): 14 s on 4 vCPUs (Intel Xeon).", "r²SCAN+rVV10 single point, 7 runs: from 5 s (4 atoms, 338 k-points, light settings) to 21 s (8 atoms, 169 k-points, spin-polarised, light settings) on 4 vCPUs, summing to 69 s.", "r²SCAN+rVV10 single point, 2 runs (8 atoms, 196 k-points, spin-polarised, light settings): 8 to 10 s each on 16 vCPUs (Intel Xeon).", "r²SCAN+rVV10 relaxation (4 atoms, 392 k-points, 4 steps): 19 s on 4 vCPUs (Intel Xeon).", "r²SCAN+rVV10 relaxation (4 atoms, 2,048 k-points, 4 steps): 20 s on 16 vCPUs (AMD EPYC).", "r²SCAN+rVV10 single point with band energies (4 atoms, 400 k-points, bands at 213 k-points): 26 s on 4 vCPUs (Intel Xeon).", "Together these used 19 vCPU-minutes."]}}